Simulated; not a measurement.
{"formula": "AcScIrO6", "space_group": "P312", "property": "a calculation that gave no result", "of": {"calculation": "magnetocrystalline anisotropy", "settings": {"functional": "r2SCAN", "self-consistent": false}}, "method": {"name": "magnetocrystalline anisotropy, for the crystal as relaxed in r²SCAN", "program": "dft"}, "notes": ["The remaining notes are on the crystal's structure and ground state.", "With spin–orbit coupling a gap in r²SCAN is usually too narrow, so it needn't be nearer the real one than the gap without.", "The magnetic orders were compared without spin–orbit coupling, which is strong on Ir, and can change which is lowest.", "r²SCAN can choose the wrong magnetic order, or give one to a crystal that really has none."], "caution": "The crystal's structure or ground state is in some doubt; see the notes after the results.", "structure": {"cell": {"a": 5.318, "c": 5.347}, "sites": [["Sc", "1a", 0, 0, 0], ["Ac", "1d", "1/3", "2/3", 0.5], ["Ir", "1e", "2/3", "1/3", 0], ["O", "6l", 0.3565, 0.0488, 0.794]], "relaxed_in": "r²SCAN", "starting_structure": "a calculated one from the Alexandria database"}, "ground_state": {"method": "r²SCAN", "program": "dft", "energy_above_hull_meV_per_atom": 9, "magnetic_order": "antiferromagnetic"}, "notes_on_the_results": {"notes": ["The anisotropy is not settled, since spin–orbit coupling cants the spins or mixes the levels too strongly for second variation to hold. Second variation gives K = 0.335 MJ/m³, which isn't given as a value. Spin–orbit coupling is added to the collinear state by second variation. In r²SCAN the spin moments within atomic spheres are Ir ±1.17, O ±0.17 μB. Without spin–orbit coupling, and on a rough k-mesh, the gap is about 1.0 eV. The finest k-mesh has 600 points, with 147 empty bands and a smearing of 0.05 eV.", "The remaining notes are on the crystal's structure and ground state.", "Without a U, the gap in r²SCAN of a compound with moments on an open d shell can be several times too narrow."]}, "run_times": {"this_calculation": ["r²SCAN single point with force-theorem magnetic anisotropy, 2 runs (18 atoms, 75 k-points, spin-polarised): 41 s and 7.6 min (600-point k-mesh for the non-self-consistent bands) on 16 vCPUs.", "pymatgen, Ewald sums of magnetic dipoles: 1 s on 4 vCPUs (AMD EPYC).", "Together these used 2.2 vCPU-hours."]}}